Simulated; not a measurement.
{"formula": "Y2(SO4)3", "space_group": "Pbcn", "property": "spin–orbit splittings at the band edges", "method": {"name": "r²SCAN with spin–orbit coupling", "program": "dft", "known_error": "In our tests on 11 semiconductors with no atom heavier than tellurium, r²SCAN's split-off energies were typically 5% under the measured ones (in Carrier and Wei, arXiv:cond-mat/0403409), while its gaps are usually too narrow, and its spin splittings have had only one test against measurement (Sakano et al., arXiv:1205.3005)."}, "notes": ["The bands, and so the gap, were made self-consistent with spin–orbit coupling, with no atom moved.", "The crystal has an inversion, which with time reversal keeps every level twofold, so no band's spins are split.", "The remaining notes are on the crystal's structure and ground state.", "The gap in r²SCAN is typically 20 to 30% too narrow, by our tests."], "values": {"r²SCAN_gap_without_the_coupling_eV": 6.53, "r²SCAN_gap_with_the_coupling_eV": 6.53, "valence_top_at": "Γ", "conduction_bottom_at": "Γ", "valence_spin_splitting_meV": 0, "valence_spin_splitting_coefficient_α_eV_Å": 0, "conduction_spin_splitting_meV": 0, "conduction_spin_splitting_coefficient_α_eV_Å": 0}, "structure": {"cell": {"a": 12.822, "b": 9.248, "c": 9.335}, "sites": [["Y", "8d", 0.1177, 0.2494, 0.037], ["S", "4c", 0, 0.9667, 0.25], ["S", "8d", 0.1459, 0.3943, 0.3871], ["O", "8d", 0.0413, 0.3377, 0.4203], ["O", "8d", 0.0574, 0.1255, 0.8512], ["O", "8d", 0.0751, 0.058, 0.1722], ["O", "8d", 0.1472, 0.4477, 0.9057], ["O", "8d", 0.1733, 0.3595, 0.2378], ["O", "8d", 0.222, 0.3279, 0.4853]], "relaxed_in": "r²SCAN", "starting_structure": "a calculated one from the Materials Project"}, "ground_state": {"method": "r²SCAN", "program": "dft", "energy_above_hull_meV_per_atom": 0, "magnetic_order": "none"}, "notes_on_the_results": {"notes": ["Without the coupling, neither edge is a threefold level that lies clear of the other bands, so no split-off energy is given."]}, "run_times": {"this_property": ["r²SCAN+SOC single point with band energies (68 atoms, 8 k-points, with a search for the band edges over many further k-points): 72 s on 16 vCPUs (AMD EPYC)."]}}